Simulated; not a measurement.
{"formula": "K3Pr2AcSe6", "space_group": "C2/m", "property": "effective masses", "method": {"name": "r²SCAN+rVV10 without spin–orbit coupling or phonons, as the bare bands' conductivity masses, averaged over each edge's carriers at 300 K", "program": "Our DFT code and BoltzTraP2 26.3.1", "known_error": "We have no test with 4f electrons in the core, and in our tests against HSE06 with spin–orbit coupling, r²SCAN's mean masses were 8% off for the electrons of 12 semiconductors and 13% off for the holes of nine, which were mostly too light."}, "notes": ["A carrier's mass is the harmonic mean over directions.", "The distance to the next band is the least at one k-point, among the states within 0.1 eV of the edge.", "Spin–orbit coupling on its heavy atoms can change the masses markedly.", "Real 4f levels, which are left out, can lie within the gap, and then take the place of a band edge.", "Coordinates of k are in the reciprocal axes of the conventional cell.", "The remaining notes are on the crystal's structure and ground state.", "Pr is calculated as trivalent, with its 4f electrons held in the core, so their moment and levels are left out. Its PAW file is pslibrary's, regenerated with an added f projector that was set by agreement with VASP.", "The gap in r²SCAN+rVV10 is usually too narrow, but the 4f levels that are left out, above all Pr's and Tb's, can really lie inside a wide gap, and make the real one narrower still.", "With spin–orbit coupling a gap in r²SCAN+rVV10 is usually too narrow, so it needn't be nearer the real one than the gap without.", "The ground state's values with spin–orbit coupling are our DFT code's without it, plus the changes that VASP finds in r²SCAN, since our DFT code can't add it with our PAW files that hold 4f electrons in the core."], "caution": "The crystal's structure or ground state is in some doubt; see the notes after the results.", "structure": {"cell": {"a": 7.649, "b": 13.251, "c": 7.99, "beta": 108.63}, "sites": [["K", "2a", 0, 0, 0], ["K", "4g", 0, 0.3344, 0], ["Pr", "4h", 0, 0.1668, 0.5], ["Ac", "2d", 0, 0.5, 0.5], ["Se", "4i", 0.2301, 0, 0.7181], ["Se", "8j", 0.244, 0.3287, 0.7179]], "relaxed_in": "r²SCAN+rVV10", "starting_structure": "a calculated one from the Alexandria database"}, "values": {"electron_mass_mₑ": 0.55, "electron_masses_by_direction_mₑ": {"along b": 0.48, "at 8° from a": 0.52, "at 8° from the normal to the ab plane": 0.7}, "electron_density_of_states_mass_mₑ": 1.2, "effective_density_of_conduction_states_at_300_K_per_cm3": 3.4e+19, "conduction_bottom_at": "zone-boundary point k = (0, 1, 0)", "distance_to_the_next_conduction_band_eV": 0.33, "hole_mass_mₑ": 0.94, "hole_masses_by_direction_mₑ": {"along a": 0.71, "along b": 0.72, "normal to the ab plane": 2.6}, "hole_density_of_states_mass_mₑ": 1.6, "effective_density_of_valence_states_at_300_K_per_cm3": 5.3e+19, "valence_top_at": "Γ", "distance_to_the_next_valence_band_eV": 0.0}, "ground_state": {"method": "r²SCAN+rVV10", "program": "our DFT code", "energy_above_hull_meV_per_atom": 4, "magnetic_order_without_4f_moments": "none"}, "notes_on_the_results": {"notes": ["Two bands meet at the valence top, to within 5 meV.", "The remaining notes are on the crystal's structure and ground state.", "The ground state's band edges weren't searched for again with spin–orbit coupling, so its gap with that may be too wide."]}, "run_times": {"this_property": ["Our DFT code, r²SCAN+rVV10 single point with band energies, 6 runs (12 atoms, 3×3×3 k-mesh): from 34 s (bands at 53 k-points) to 95 s (bands at 320 k-points) on 16 vCPUs (Intel Xeon), summing to 7.0 min.", "BoltzTraP2, band interpolation and Boltzmann transport (12 atoms, 9 bands, 718 irreducible k-points): 26 s on 4 vCPUs (Intel Xeon).", "Together these used 1.9 vCPU-hours."]}}